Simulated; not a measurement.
{"formula": "Mn5B3", "space_group": "I4/mcm", "property": "magnetic ground state among collinear orders", "method": {"name": "r²SCAN", "program": "dft", "known_error": "On metals of V to Ni other than oxides and halides in our tests, it told rightly whether a magnet has a net moment or is an antiferromagnet in 82 of 96, made strong magnets' net moments 14% too large on average, and gave moments to 13 of 22 that have no magnetic order. Its competing phases and elements may have used any of our builds. Put on one zero, their energies agreed within 0.13 meV per atom in nine of ten, but about one magnetic run in fifty ended in another state."}, "notes": ["The moments are spins alone, and a site's is that within a sphere whose radius is about 0.4 of its atom's shortest bond.", "A label such as Mn1 counts that element's sites, in the structure's order.", "The polarisation is averaged over about 0.1 eV.", "Moments that are too large can reverse the polarisation's sign, as they do in iron.", "In our tests r²SCAN made most magnetic metals' net moments too large, a few by over half. A weak moment can be several times too large, and even a large one may not be real."], "caution": "Some of these results are doubtful; see the notes after them.", "structure": {"cell": {"a": 5.372, "c": 10.103}, "sites": [["Mn", "4c", 0, 0, 0], ["Mn", "16l", 0.1716, 0.6716, 0.1445], ["B", "4a", 0, 0, 0.25], ["B", "8h", 0.3813, 0.8813, 0]], "relaxed_in": "r²SCAN", "starting_structure": "a calculated one, made by putting other elements into a structure from the Materials Project or the Crystallography Open Database and relaxing it with the learned potential PET-OMat"}, "values": {"magnetic_order": "ferromagnetic", "kind_of_order_is_decided_in_this_method": true, "net_moment_μB_per_formula_unit": 8.61, "magnetisation_T": 1.38, "site_moments_μB": {"Mn1": 0.11, "Mn2": 2.22, "B1": -0.24, "B2": -0.14}, "spin_polarisation_at_fermi_level_percent": 35, "list_of_orders": [{"order": "parallel spins", "energy_meV_per_magnetic_atom": 0}, {"order": "spins opposed in all of the Mn2–Mn2 pairs at 2.44 Å, none of the Mn1–Mn2 pairs at 2.47 Å, none of the Mn2–Mn2 pairs at 2.61 Å and 1/3 at 2.82 Å", "energy_meV_per_magnetic_atom": 77}, {"order": "spins opposed in all of the Mn2–Mn2 pairs at 2.44 Å, none at 2.61 Å and 2/3 at 2.82 Å", "energy_meV_per_magnetic_atom": 79}]}, "ground_state": {"method": "r²SCAN", "program": "dft", "energy_above_hull_meV_per_atom": 42}, "notes_on_the_results": {"notes": ["By their coarse meshes of k-points, the list's energies can be several meV off.", "This is the lowest state found from 23 collinear starts. The list's distances and energies, per magnetic atom, are from rougher runs with fewer k-points, on the structure relaxed from parallel spins. With the two compared states relaxed and with the full k-points, the best other state (spins opposed in all of the Mn2–Mn2 pairs at 2.44 Å, none at 2.61 Å and 2/3 at 2.82 Å) lies 59 meV per magnetic atom higher. The list leaves out further states, from +113 up. The atoms that count as magnetic here are 4/5 of the Mn.", "The best other state, which lay at +79 meV per magnetic atom in the rougher runs, has relaxed into a structure that differs from the ground state's by a strain of up to 2.3% and shifts of up to 0.03 Å. A start with parallel spins that is relaxed from there reaches no clearly lower form."]}}